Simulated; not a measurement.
{"film": "amorphous Ga–Zn oxide (Ga:Zn = 1:1)", "defect": "one added H", "series": "Added H atoms in amorphous Ga–Zn oxide (Ga:Zn = 1:1), from site to site", "method": "Plane-wave PAW DFT in our DFT code, at the one k-point (¼, ¼, ¼) and at the film's own fixed lattice. r²SCAN found the structures, with the middle of a smooth cutoff at 330 eV in the searches and then at 540 eV. HSE06, DD-PBE0 and HISS are single points at those structures, at 510 eV. DD-PBE0 has 1/ε∞ = 0.306 of exact exchange, by the film's calculated ε∞, and HISS is a double range-separated hybrid. An even number of electrons was relaxed without spin, and then tested for a lower magnetic state in r²SCAN, but in the hybrids only at saddles with a narrow gap. \"HSE06, relaxed\" is no single point, but has each structure converged again in HSE06. At each charge DFT relaxed starting structures about the site, and for a full shell that stayed there a learned potential proposed more. The lowest form at the site was taken, which needn't be the lowest in the cell. Where hops were searched, it then settled, step by step, into any lower minimum that it reaches with its electrons kept, either over less than 0.2 eV or, if that minimum is no hop away, by a way no higher than its lowest hop. Values are for the settled form unless they say otherwise. H was searched throughout one sphere, of radius 3.5 Å about an O, so its forms lie at different places. At +1 it's a hydroxyl. At −1 it was searched as H⁻ on metal, and separately as a hydroxyl beside two electrons that metals trap within 4.2 Å of the H, and a level takes the lower of those in each method unless it says otherwise. That second search mostly began by drawing two metals together as the O between them made way. It had no learned potential, hops or settling, so how fast its form arises is unknown, and charge 0 wasn't started from it. A hop moves an O or H by over 1.5 Å to another site, or changes what an H is bonded to. It keeps any trapped electrons at every minimum and saddle on its way, and in r²SCAN has a barrier back of at least 0.15 eV. Its barrier is r²SCAN's highest saddle over the start, with no zero-point energy or correction for images. Where it has several, those within 0.1 eV of that one were tested too, and some lower ones, as where its prefactor is large. Its rate adds the waiting time over any of them that lengthens the wait by a quarter or more in some method. An untested one may still be the slowest. A rate is along that one way, and counts no time in any minimum but the start. A hop's end may fall further. A single hop may be undone, so these aren't the activation energies of diffusion. Climbing-image nudged elastic bands (NEBs) ran towards the likeliest neighbouring minima. A saddle was sought at each hump, and any that converged was relaxed down both sides, until saddles, or NEBs with no hump, joined the two ends, or a few rounds had run. The lowest hops found are given, with each sort of end in turn. Rates are from harmonic transition-state theory with quantum modes and no thermal expansion, times Skodje and Truhlar's tunnelling factor for a parabolic barrier. A prefactor is one saddle's rate divided by exp(−barrier/kT), so it includes the zero-point energy, which the barrier leaves out. Every method's rate has r²SCAN's prefactor, in which any other mode within 15 cm⁻¹ of zero counts as 15. The modes are the whole cell's, at the lower cutoff. Structures and charges are r²SCAN's. In, Ga and Zn count as bonded to O within 2.65, 2.35 and 2.5 Å, and to H within 2.45, 2.2 and 2.25. A bond to O is broken or made if it passes that by 0.15 Å on both sides. Coordinates are in Å from the O, the vacant site, the H or the middle of two H.", "film's_making": "The film is modelled by 8 cubic, periodic and stoichiometric cells of 162 atoms, with no surface and no hydrogen of their own. A learned potential cooled each from a melt, at 10 K/ps from 1,900 to 700 K, at no pressure. r²SCAN relaxed the cells to zero pressure, though a cube keeps a shear stress of about 1 GPa, and aged them: it put a vacancy (neutral, and +2) or a proton at each O, or a hydride beside each metal atom, relaxed, undid that and relaxed again, and kept any form that was over 0.04 eV lower with no O–O or metal–metal bond. A wider search can still find lower ones. A sputtered or ALD film isn't made so, and its structure may differ.", "known_errors": "At 34 sites r²SCAN's search was repeated with twice the effort and another seed. Of their 50 lowest barriers, 37 stayed within 0.05 eV. The rest moved by a median of 24%, and three several-fold, mostly as the defect began in another form. At the full cutoff and with opposite finite differences, 12 hops' r²SCAN prefactors moved by 0.08 of a decade (root mean square; 20%), but the harmonic approximation itself wasn't tested. Converged again in cells eight times as large, in r²SCAN at the lower cutoff, 61 barriers moved by 0.10 eV (root mean square; 12% of their mean), and most where the defect rearranges the film widely. Nine more had saddles whose filled level lay over r²SCAN's conduction edge or within 0.3 eV of it, and at least four of those ionised. Even with their electrons kept at the defect, the nine fell by 25% on average (17% in HSE06 at those structures), and two by over 75%. At the same structures, 31 r²SCAN barriers differed in VASP by 0.05 eV (root mean square; 6%). Against the RPA at the same structures, 36 barriers of defects with H were on average 12% lower in r²SCAN, and 7 to 8% in HSE06 and DD-PBE0, while HISS's scattered by 12%. For 24 of bare vacancies, the root mean square difference was 5% in HSE06 and DD-PBE0, 10% in r²SCAN and 14% in HISS. ", "lab_check": "We found no measurement of single hops in a film, or of H⁻'s, so only H⁺'s long-range diffusion was tested. For H⁺ in crystalline In₂O₃, HSE06's diffusivity at 450 °C was 6 times the measured one, within our bar of 30 times, but its activation energy was 44% (0.21 eV) too high, which misses our bar of 25%. In amorphous InGaZnO₄, HSE06's diffusivity (a geometric mean of eight cells) was off from four measured ones by a factor of 12 (from the logarithms' root mean square), within the bar of 30, being about 12 times too low at 100 °C and 19 times too high at 400. Its activation energy was 54% (0.44 eV) over the slope through those four, which misses the bar of 25%, and the other methods' were 46 to 68% over. The search was widened after the first comparison, in which HSE06 had a factor of 14 and 61%. The four are from one study, by way of a later paper's figure, of films rich in H whose ratio we took to be 1:1:1, and don't lie on one line: deuterium's slope up to 200 °C is 0.89 eV, and H's from 300 °C is 1.29. In crystalline ZnO, where we set no bar as measured slopes disagree, HSE06's diffusivity at 300 °C was about 85 times two measured ones, which traps may lower. Models of films' anneals and transistors' drift that were built on like calculations have missed their tests against measurements.", "cell": {"atoms": "Ga36 Zn36 O90", "side_Å": 12.69, "film's_density_g/cm³": 5.17}, "site": "cell 7, site 150, an O that was chosen at random, apart from its cell's others", "charges": [{"charge": "+1", "start": {"hydrogen_is": "a hydroxyl", "hydrogen": [{"nearest_O_Å": 0.981, "next_O_Å": 1.77, "between_those_O_Å": 2.67, "nearest_O's_metals": "Ga at 1.88 Å (4 O), Zn at 1.94 Å (4 O)", "Bader_charge_e": 0.61}]}, "search": "20 relaxations at neighbouring places, 33 NEBs and 47 saddles", "hops": [{"hop": "the proton moves to another O", "saddles_on_the_way": 2, "at_the_highest": "a rearrangement on the way", "H_moves_Å": [3.55], "film's_change": {"furthest_move": "O by 0.51 Å", "move_over_0.5_Å": "1 O", "bonds_made": "1 Zn–O"}, "saddle": {"its_unstable_mode_moves_most": "H", "hydrogen": [{"nearest_O_Å": 0.971, "next_O_Å": 2.13, "between_those_O_Å": 2.93, "nearest_O's_metals": "Ga at 1.91 Å (4 O), Zn at 1.96 Å (4 O)", "Bader_charge_e": 0.57}], "atoms_within_3.5_Å_of_the_moving_H_xyz": "H 0.00 0.00 0.00; O 0.75 -0.35 -0.51; O -1.80 1.09 -0.33; Ga -0.10 -1.77 -1.46; Zn 2.04 -0.49 0.97; Zn -0.21 2.22 -0.73; Zn -2.22 -0.74 0.50; O -0.84 -1.75 1.43; O -1.91 -1.58 -1.33; O 1.22 0.13 2.57; O 1.40 2.25 -1.62; Zn -2.44 0.33 -2.03; Zn 0.02 -1.21 3.14; O 0.18 -1.24 -3.22; Zn 2.98 1.20 -1.32", "imaginary_wavenumber_cm⁻¹": 78}, "end": {"hydrogen_is": "a hydroxyl", "hydrogen": [{"nearest_O_Å": 1.006, "next_O_Å": 1.68, "between_those_O_Å": 2.67, "nearest_O's_metals": "Ga at 1.91 Å (4 O), Zn at 2.07 Å (4 O), Zn at 2.16 Å (4 O)", "Bader_charge_e": 0.61}]}, "end_over_the_start_eV": {"r²SCAN": -0.02, "HSE06": 0.02, "DD-PBE0": 0.04, "HISS": 0.06, "HSE06, relaxed": 0.02}, "barrier_eV": {"r²SCAN": 0.29, "HSE06": 0.3, "DD-PBE0": 0.3, "HISS": 0.31, "HSE06, relaxed": 0.3}, "barrier's_range_across_methods": {"eV": 0.02, "percent_of_their_mean": 6}, "repeats": [{"method": "r²SCAN in VASP 6.6.1, with its usual PAW potentials (In_d, Ga_d, Zn, O and H), at 600 eV and at the same k-point and structures. Where a filled level lies within 0.5 eV of the conduction edge, the lower of a singlet and a triplet is taken. A charged cell's PBEsol start warns of BRMIX, as it begins from neutral atoms.", "barrier_eV": 0.32}], "zero-point_change_eV": -0.01, "rates": {"100 °C": {"prefactor_THz": 2.8, "log10_of_the_rate_per_second": {"r²SCAN": 8.5, "HSE06": 8.3, "DD-PBE0": 8.4, "HISS": 8.3, "HSE06, relaxed": 8.3}, "range_in_decades": 0.2, "H's_rate_over_D's": 1.0}, "250 °C": {"prefactor_THz": 2.9, "log10_of_the_rate_per_second": {"r²SCAN": 9.7, "HSE06": 9.5, "DD-PBE0": 9.6, "HISS": 9.5, "HSE06, relaxed": 9.5}, "range_in_decades": 0.2, "H's_rate_over_D's": 1.0}, "400 °C": {"prefactor_THz": 3.0, "log10_of_the_rate_per_second": {"r²SCAN": 10.3, "HSE06": 10.2, "DD-PBE0": 10.2, "HISS": 10.2, "HSE06, relaxed": 10.2}, "range_in_decades": 0.1, "H's_rate_over_D's": 1.0}}}, {"hop": "the proton moves to another O", "saddles_on_the_way": 1, "H_moves_Å": [1.32], "film's_change": {"furthest_move": "Zn by 0.53 Å", "move_over_0.5_Å": "1 Zn", "bonds_made": "1 Zn–O"}, "saddle": {"its_unstable_mode_moves_most": "H", "hydrogen": [{"nearest_O_Å": 1.111, "next_O_Å": 1.36, "between_those_O_Å": 2.39, "nearest_O's_metals": "Ga at 1.95 Å (4 O), Zn at 1.95 Å (4 O), Zn at 2.14 Å (4 O)", "Bader_charge_e": 0.61}], "atoms_within_3.5_Å_of_the_moving_H_xyz": "H 0.00 0.00 0.00; O 0.21 1.08 -0.12; O -0.30 -1.06 0.81; Zn -1.37 1.09 1.02; Zn 2.15 0.24 0.21; O 2.12 -1.01 -1.46; Ga 0.00 2.20 -1.71; Ga -1.18 -2.53 0.09; Zn 0.75 -1.35 2.39; O -0.93 -2.12 -1.73; Ga 0.81 -2.06 -2.26; O 0.76 1.09 -2.91; O 2.60 -0.59 1.86; O -3.09 0.21 1.24", "imaginary_wavenumber_cm⁻¹": 503}, "end": {"hydrogen_is": "a hydroxyl", "hydrogen": [{"nearest_O_Å": 0.975, "next_O_Å": 2.2, "between_those_O_Å": 2.59, "nearest_O's_metals": "Ga at 1.97 Å (4 O), Zn at 2.07 Å (4 O), Zn at 2.15 Å (4 O)", "Bader_charge_e": 0.58}]}, "end_over_the_start_eV": {"r²SCAN": 0.23, "HSE06": 0.27, "DD-PBE0": 0.29, "HISS": 0.35, "HSE06, relaxed": 0.27}, "barrier_eV": {"r²SCAN": 0.47, "HSE06": 0.5, "DD-PBE0": 0.53, "HISS": 0.6, "HSE06, relaxed": 0.5}, "barrier's_range_across_methods": {"eV": 0.13, "percent_of_their_mean": 25}, "zero-point_change_eV": -0.12, "rates": {"100 °C": {"prefactor_THz": 240.0, "log10_of_the_rate_per_second": {"r²SCAN": 8.1, "HSE06": 7.7, "DD-PBE0": 7.2, "HISS": 6.3, "HSE06, relaxed": 7.6}, "range_in_decades": 1.7, "H's_rate_over_D's": 3.1}, "250 °C": {"prefactor_THz": 91.0, "log10_of_the_rate_per_second": {"r²SCAN": 9.4, "HSE06": 9.2, "DD-PBE0": 8.9, "HISS": 8.2, "HSE06, relaxed": 9.1}, "range_in_decades": 1.2, "H's_rate_over_D's": 2.3}, "400 °C": {"prefactor_THz": 55.0, "log10_of_the_rate_per_second": {"r²SCAN": 10.2, "HSE06": 10.0, "DD-PBE0": 9.8, "HISS": 9.3, "HSE06, relaxed": 10.0}, "range_in_decades": 1.0, "H's_rate_over_D's": 2.0}}}, {"hop": "the proton moves to another O", "saddles_on_the_way": 2, "H_moves_Å": [2.34], "film's_change": {"furthest_move": "Zn by 1.78 Å", "move_over_0.5_Å": "2 Zn", "bonds_broken": "1 Zn–O", "bonds_made": "4 Zn–O"}, "saddle": {"its_unstable_mode_moves_most": "H", "hydrogen": [{"nearest_O_Å": 1.186, "next_O_Å": 1.31, "between_those_O_Å": 2.47, "nearest_O's_metals": "Zn at 1.97 Å (4 O), Zn at 1.99 Å (4 O), Zn at 2.02 Å (4 O)", "Bader_charge_e": 0.62}], "atoms_within_3.5_Å_of_the_moving_H_xyz": "H 0.00 0.00 0.00; O -1.14 0.33 0.08; O 1.11 -0.68 -0.17; Zn -1.61 -1.45 0.91; Zn -1.83 -0.31 -1.64; Ga 0.52 -2.20 -1.03; O -1.32 -2.24 -0.94; Zn 2.36 -0.95 1.24; Zn 1.23 2.65 -0.06; Zn -2.12 2.02 0.45; O -0.21 -2.42 1.84; O 2.21 1.85 -1.34; O -0.47 3.11 0.67; O 0.75 -1.78 -2.85", "imaginary_wavenumber_cm⁻¹": 950}, "end": {"hydrogen_is": "a hydroxyl", "hydrogen": [{"nearest_O_Å": 0.972, "next_O_Å": 2.55, "between_those_O_Å": 3.3, "nearest_O's_metals": "Zn at 2.02 Å (4 O), Zn at 2.02 Å (4 O), Zn at 2.07 Å (4 O)", "Bader_charge_e": 0.6}]}, "end_over_the_start_eV": {"r²SCAN": 0.25, "HSE06": 0.3, "DD-PBE0": 0.3, "HISS": 0.34, "HSE06, relaxed": 0.3}, "barrier_eV": {"r²SCAN": 0.55, "HSE06": 0.59, "DD-PBE0": 0.61, "HISS": 0.65, "HSE06, relaxed": 0.59}, "barrier's_range_across_methods": {"eV": 0.1, "percent_of_their_mean": 17}, "zero-point_change_eV": -0.13, "rates": {"100 °C": {"prefactor_THz": 290.0, "log10_of_the_rate_per_second": {"r²SCAN": 7.0, "HSE06": 6.4, "DD-PBE0": 6.2, "HISS": 5.6, "HSE06, relaxed": 6.4}, "range_in_decades": 1.4, "H's_rate_over_D's": 5.0}, "250 °C": {"prefactor_THz": 78.0, "log10_of_the_rate_per_second": {"r²SCAN": 8.6, "HSE06": 8.2, "DD-PBE0": 8.0, "HISS": 7.6, "HSE06, relaxed": 8.2}, "range_in_decades": 1.0, "H's_rate_over_D's": 3.1}, "400 °C": {"prefactor_THz": 41.0, "log10_of_the_rate_per_second": {"r²SCAN": 9.5, "HSE06": 9.2, "DD-PBE0": 9.0, "HISS": 8.7, "HSE06, relaxed": 9.2}, "range_in_decades": 0.8, "H's_rate_over_D's": 2.4}}}]}, {"charge": "−1", "start": {"hydrogen_is": "H on metal", "hydrogen": [{"nearest_O_Å": 2.511, "its_metals": "Zn at 1.68 Å (4 O), Ga at 1.80 Å (5 O)", "Bader_charge_e": -0.46}]}, "search": "22 relaxations at neighbouring places, 16 NEBs and 25 saddles", "ionising": "It can give electrons to the conduction band, as it becomes a hydroxyl. In r²SCAN the lowest such way found has its top 1.38 eV over the start. That is only an upper bound, and has no rate, since the band lies well over its true edge at this k-point.", "hops": [{"hop": "H moves among the metals", "saddles_on_the_way": 1, "H_moves_Å": [2.55], "film's_change": {"furthest_move": "Ga by 0.49 Å"}, "saddle": {"its_unstable_mode_moves_most": "H", "hydrogen": [{"nearest_O_Å": 2.474, "its_metals": "Zn at 1.71 Å (3 O), Zn at 2.12 Å (4 O)", "Bader_charge_e": -0.46}], "atoms_within_3.5_Å_of_the_moving_H_xyz": "H 0.00 0.00 0.00; Zn -1.04 -1.25 -0.52; Zn 0.57 0.50 -1.97; O -1.34 -0.07 -2.08; O 2.08 -1.15 1.14; Ga 0.39 2.72 0.29; O -0.39 2.43 -1.38; O -0.03 -2.90 -0.09; O 1.34 1.92 1.78; O 1.55 -1.39 -2.18; Zn 0.79 -2.40 1.66; Zn -2.18 1.59 -1.52; O -1.46 2.49 1.17; Zn 2.56 -1.67 -0.62; O -3.02 -1.53 -0.04", "imaginary_wavenumber_cm⁻¹": 154}, "end": {"hydrogen_is": "H on metal", "hydrogen": [{"nearest_O_Å": 2.45, "its_metals": "Ga at 1.61 Å (4 O)", "Bader_charge_e": -0.45}]}, "end_over_the_start_eV": {"r²SCAN": 0.08, "HSE06": 0.08, "DD-PBE0": 0.07, "HISS": 0.06, "HSE06, relaxed": 0.08}, "barrier_eV": {"r²SCAN": 0.58, "HSE06": 0.61, "DD-PBE0": 0.63, "HISS": 0.67, "HSE06, relaxed": 0.61}, "barrier's_range_across_methods": {"eV": 0.08, "percent_of_their_mean": 13}, "repeats": [{"method": "r²SCAN in VASP 6.6.1, with its usual PAW potentials (In_d, Ga_d, Zn, O and H), at 600 eV and at the same k-point and structures. Where a filled level lies within 0.5 eV of the conduction edge, the lower of a singlet and a triplet is taken. A charged cell's PBEsol start warns of BRMIX, as it begins from neutral atoms.", "barrier_eV": 0.59}], "zero-point_change_eV": -0.06, "rates": {"100 °C": {"prefactor_THz": 35.0, "log10_of_the_rate_per_second": {"r²SCAN": 5.6, "HSE06": 5.3, "DD-PBE0": 5.1, "HISS": 4.5, "HSE06, relaxed": 5.2}, "range_in_decades": 1.1, "H's_rate_over_D's": 1.5}, "250 °C": {"prefactor_THz": 25.0, "log10_of_the_rate_per_second": {"r²SCAN": 7.8, "HSE06": 7.5, "DD-PBE0": 7.4, "HISS": 7.0, "HSE06, relaxed": 7.5}, "range_in_decades": 0.8, "H's_rate_over_D's": 1.3}, "400 °C": {"prefactor_THz": 22.0, "log10_of_the_rate_per_second": {"r²SCAN": 9.0, "HSE06": 8.7, "DD-PBE0": 8.6, "HISS": 8.3, "HSE06, relaxed": 8.7}, "range_in_decades": 0.6, "H's_rate_over_D's": 1.2}}}, {"hop": "from H on metal to a hydroxyl", "saddles_on_the_way": 2, "H_moves_Å": [1.09], "film's_change": {"furthest_move": "O by 1.66 Å", "move_over_0.5_Å": "2 O and 2 Zn", "bonds_broken": "1 Ga–O and 3 Zn–O", "bonds_made": "1 Ga–O and 2 Zn–O"}, "saddle": {"its_unstable_mode_moves_most": "H", "hydrogen": [{"nearest_O_Å": 1.283, "next_O_Å": 2.68, "between_those_O_Å": 3.16, "nearest_O's_metals": "Zn at 1.96 Å (4 O), Zn at 1.97 Å (4 O), Zn at 2.02 Å (4 O)", "Bader_charge_e": 0.11}], "atoms_within_3.5_Å_of_the_moving_H_xyz": "H 0.00 0.00 0.00; O -1.23 -0.19 0.33; Zn 1.57 0.19 -0.60; Zn -0.93 -0.80 -1.57; Zn -1.45 1.72 0.68; Zn -0.85 -2.01 0.99; O 0.26 2.58 0.68; O -0.38 -2.72 -0.87; O 2.65 -1.56 -0.38; O -1.46 2.56 -1.32; O -0.77 0.27 -3.16; Ga 1.46 -2.84 -0.97; O 3.06 1.15 -1.20", "imaginary_wavenumber_cm⁻¹": 995}, "end": {"hydrogen_is": "a hydroxyl", "hydrogen": [{"nearest_O_Å": 0.975, "next_O_Å": 2.18, "between_those_O_Å": 3.03, "nearest_O's_metals": "Zn at 2.09 Å (4 O), Zn at 2.10 Å (4 O), Zn at 2.16 Å (3 O)", "Bader_charge_e": 0.58}], "trapped_electrons": {"of_the_highest_filled_level": "Zn with 2 O has 25% (and gains 0.69 e), Zn with 3 O has 17% (and gains 0.38 e), Zn with 4 O has 6% (and gains 0.08 e)", "closest_of_those_metals": "Zn–Zn at 2.39 Å, against 3.08 in the perfect film"}}, "end_over_the_start_eV": {"r²SCAN": 0.41, "HSE06": 0.39, "DD-PBE0": 0.44, "HISS": 0.5, "HSE06, relaxed": 0.39}, "barrier_eV": {"r²SCAN": 1.64, "HSE06": 1.76, "DD-PBE0": 1.83, "HISS": 1.97, "HSE06, relaxed": 1.75}, "barrier's_range_across_methods": {"eV": 0.34, "percent_of_their_mean": 19}, "zero-point_change_eV": -0.07, "rates": {"100 °C": {"prefactor_THz": 810.0, "log10_of_the_rate_per_second": {"HSE06": -8.8, "DD-PBE0": -9.8, "HISS": -11.7, "HSE06, relaxed": -8.7}, "range_in_decades": 3.0, "H's_rate_over_D's": 2.9}, "250 °C": {"prefactor_THz": 380.0, "log10_of_the_rate_per_second": {"HSE06": -2.3, "DD-PBE0": -3.0, "HISS": -4.4, "HSE06, relaxed": -2.3}, "range_in_decades": 2.1, "H's_rate_over_D's": 2.0}, "400 °C": {"prefactor_THz": 280.0, "log10_of_the_rate_per_second": {"HSE06": 1.3, "DD-PBE0": 0.8, "HISS": -0.3, "HSE06, relaxed": 1.3}, "range_in_decades": 1.7, "H's_rate_over_D's": 1.7}}, "notes": ["At the saddle, in r²SCAN, the highest filled level lies over the conduction edge or within 0.3 eV of it, so in a larger cell the band may take its electrons."]}]}], "note_on_the_runs": "A run of rough relaxations has up to four, with the time of all and the steps of the longest.", "run_times": ["rough r²SCAN relaxations of a search, in our DFT code, 11 runs (163 atoms): 688 to 3,420 s each on 4 vCPUs (Intel Xeon).", "rough r²SCAN bands, with their saddles and descents, in our DFT code, 49 runs (163 atoms): 584 to 6,869 s each on 4 vCPUs (AMD EPYC, Intel Xeon).", "r²SCAN saddle search and single point, in our DFT code, 6 runs (163 atoms): 223 to 2,021 s each on 8 vCPUs (AMD EPYC, Intel Xeon).", "single points in HSE06, DD-PBE0, HISS, with the search for lower states, in our DFT code, 10 runs (163 atoms): 37 to 92 s each on one H100.", "HSE06 saddle search and single point, in our DFT code, 5 runs (163 atoms): 24 to 29 s each on one H100.", "r²SCAN relaxation and single point, in our DFT code, 5 runs (163 atoms): 224 to 506 s each on 8 vCPUs (Intel Xeon).", "HSE06 relaxation and single point, in our DFT code, 5 runs (163 atoms): 22 to 38 s each on one H100.", "the whole cell's rough r²SCAN force constants, by finite differences, in our DFT code, 8 runs (163 atoms): 155 to 190 s each on one H100.", "single points in r²SCAN, HSE06, DD-PBE0, HISS, with the search for lower states, in our DFT code, 2 runs (163 atoms): 38 to 57 s each on one H100."]}